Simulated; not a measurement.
{"material": "amorphous Si₁₁Se₈₉", "family": "infrared chalcogenide glasses", "design": {"base": "Se", "second": "Si", "second_percent": 11, "third": null, "third_percent": 0, "fourth": null, "fourth_percent": 0}, "nominal_atomic_percent": {"Se": 89.0, "Si": 11.0}, "method": "One cell of this glass, which learned potentials quenched from the melt and DFT then relaxed. One cell's values scatter about the glass's. The melts were cooled under a load, which was chosen to bring six trial glasses near their measured densities. So fast a quench leaves more disorder than a real glass has, and the composition may really crystallise or unmix. VASP then calculated the cells in r²SCAN+rVV10 at one k-point, without spin. A cell counts as relaxed if no force is over 0.15 eV/Å. A learned potential proposes how the ions follow a strain or a field, and directions in which it slides are pinned. That can leave one cell's modulus a fifth too high. The moduli are Voigt's averages, an upper bound. Neighbours are counted within 0.4 Å of the sum of their covalent radii but not across four-membered rings, and their means are over the atoms. The mean bond length averages each kind of bond's median. The formation energy is from the elements' crystals and molecules, whose runs had their own cutoff and k-meshes, with no correction. The electrons' responses are plain r²SCAN's. The spectrum is of independent electrons on a finer mesh, with the empty bands raised by HSE06's shift. Tauc's line is fitted where α is 100,000 to 400,000 per cm. The index is at 1550 nm, from that spectrum alone. The index leaves out the defects' absorption, below the Tauc gap or under 0.25 eV in r²SCAN. A nearly gapless cell's index can be a fifth from the others'.", "check_against_measurements": {"summary": "Against measurements on chalcogenide films and glasses, this method's mean error, and its root-mean-square error in a change, were: density 3% low and 4% (32 cases, and 1 with no value); Young's modulus 14% low and 20% (32 cases); index 7% high and 11% (18 cases); dielectric constant κ 4% high and 24% (8 cases, and 2 with no value); Tauc gap 22% low and 29% (27 cases). Over amorphous materials of all sorts, they were 1% high and 2% for 50 bond lengths, and 1% high and 13% for 53 coordination numbers. Between like materials the Tauc gap did no better than predicting no change. There were too few cases to judge dielectric constant κ. No formation energy or thermal conductivity was compared.", "properties": {"density": {"bar": "met", "least_change_taken_as_resolved": "10%"}, "Young's modulus": {"bar": "missed, with an error in a change of 20%, against a bar of 13% and 44% for predicting no change", "least_change_taken_as_resolved": "22%"}, "refractive index": {"bar": "missed, with an error in a change of 11%, against a bar of 3.5% and 22% for predicting no change", "least_change_taken_as_resolved": "13%"}, "mean bond length": {"bar": "missed, with an error in a change of 2.7% among films, against a bar of 2% and 22% for predicting no change", "least_change_taken_as_resolved": "4%"}, "mean coordination number": {"bar": "missed, with an error in a change of 13% (15% among films), against a bar of 10% and 69% for predicting no change", "least_change_taken_as_resolved": "17%"}}, "failed": {"Tauc gap, between like materials": "an error in a change of 29%, against a bar of 9% and 24% for predicting no change"}}, "atoms_in_the_cell": {"Se": 89, "Si": 11}, "density_g_per_cm3": 3.986, "youngs_modulus_gpa": 13.305, "mean_coordination": 2.2, "mean_bond_length_angstrom": 2.334, "formation_energy_ev_per_atom": -0.067, "bulk_modulus_gpa": 11.202, "shear_modulus_gpa": 5.109, "failures": [], "structure_from_the_learned_potential": {"cubic_cell_side_angstrom": 14.593, "positions_angstrom": {"Se": [[8.535, 10.46, 12.319], [13.213, 7.216, 0.016], [10.11, 11.802, 11.0], [7.531, 1.827, 3.974], [6.653, 7.88, 1.891], [13.306, 5.738, 6.972], [5.108, 4.937, 1.554], [8.448, 13.481, 2.933], [11.231, 10.679, 1.863], [11.719, 4.592, 12.354], [2.906, 6.449, 9.55], [2.115, 11.369, 3.316], [1.554, 0.288, 4.513], [4.618, 10.789, 12.441], [3.641, 4.303, 10.155], [12.851, 13.867, 12.032], [2.042, 2.735, 1.964], [11.755, 4.029, 7.617], [9.383, 5.883, 6.308], [13.821, 1.247, 6.776], [9.049, 1.466, 7.958], [6.326, 5.803, 12.641], [0.274, 12.263, 7.397], [1.551, 8.343, 5.762], [5.88, 6.405, 7.44], [6.806, 3.733, 5.159], [6.288, 9.366, 9.653], [13.111, 2.476, 8.675], [13.498, 10.48, 4.529], [7.883, 12.305, 8.18], [8.194, 3.453, 14.472], [11.358, 1.145, 12.032], [2.498, 6.242, 5.777], [4.456, 0.744, 6.897], [4.954, 13.817, 3.399], [8.117, 8.612, 11.025], [2.571, 14.241, 0.931], [0.545, 2.75, 11.742], [12.969, 12.745, 8.615], [8.068, 5.502, 4.332], [2.208, 5.536, 13.912], [7.813, 9.826, 2.41], [5.448, 1.473, 2.904], [4.838, 12.215, 7.862], [6.888, 2.45, 10.822], [0.431, 10.207, 8.664], [3.395, 11.893, 5.914], [11.878, 0.061, 6.264], [0.322, 10.418, 0.977], [9.537, 6.985, 14.169], [13.749, 13.57, 2.267], [3.275, 10.797, 14.351], [3.56, 13.044, 9.645], [9.825, 12.778, 14.015], [8.41, 14.082, 6.769], [6.453, 14.525, 14.589], [14.247, 14.012, 10.233], [12.033, 4.028, 1.746], [3.242, 2.791, 6.663], [6.614, 11.248, 0.908], [1.166, 8.449, 12.039], [10.702, 14.289, 2.799], [9.666, 4.795, 11.175], [2.333, 9.239, 7.847], [11.098, 0.875, 14.351], [9.851, 11.098, 8.835], [4.484, 2.602, 13.641], [6.906, 8.539, 7.599], [0.654, 14.318, 14.026], [10.897, 1.318, 4.446], [4.479, 8.546, 2.503], [11.983, 8.236, 11.456], [0.938, 4.655, 2.958], [7.968, 0.453, 11.321], [1.768, 0.744, 12.256], [12.921, 2.188, 0.557], [3.318, 8.547, 0.475], [11.699, 7.278, 3.616], [0.752, 6.709, 10.417], [7.148, 2.689, 8.426], [0.321, 4.092, 13.596], [12.134, 7.705, 7.461], [4.764, 6.581, 5.372], [6.304, 13.787, 12.349], [2.912, 11.119, 10.799], [9.852, 9.662, 5.386], [13.57, 10.844, 13.606], [13.495, 3.751, 3.569], [2.255, 2.985, 8.766]], "Si": [[11.54, 9.567, 3.811], [3.317, 3.94, 0.507], [13.662, 8.695, 12.92], [13.377, 11.313, 2.415], [3.559, 14.066, 5.209], [8.493, 5.26, 13.084], [10.736, 7.566, 5.649], [6.054, 4.157, 14.217], [1.418, 13.391, 2.756], [11.556, 6.731, 13.14], [8.049, 13.014, 0.691]]}}, "structure_relaxed_by_dft": {"cubic_cell_side_angstrom": 14.512, "positions_angstrom": {"Se": [[8.484, 10.601, 12.169], [13.195, 7.135, 14.51], [9.935, 11.932, 10.724], [7.596, 1.701, 3.822], [6.648, 7.815, 1.986], [13.286, 5.523, 7.127], [5.029, 4.952, 1.577], [8.43, 13.26, 2.931], [11.223, 10.545, 1.977], [11.637, 4.582, 12.189], [2.821, 6.44, 9.273], [2.236, 11.402, 3.411], [1.57, 0.422, 4.549], [4.652, 11.142, 12.56], [3.604, 4.355, 10.097], [12.758, 13.662, 12.028], [1.958, 2.829, 2.083], [11.661, 3.837, 7.654], [9.399, 5.672, 6.315], [13.658, 0.969, 6.832], [8.912, 1.308, 7.831], [6.257, 5.839, 12.595], [0.472, 12.174, 7.386], [1.673, 8.037, 5.095], [5.883, 6.508, 7.452], [6.832, 3.65, 4.948], [5.931, 9.156, 9.948], [12.886, 2.171, 8.735], [13.461, 10.419, 4.682], [7.551, 12.239, 8.061], [8.124, 3.492, 14.455], [11.341, 1.097, 11.848], [2.75, 5.983, 5.373], [4.709, 1.033, 6.603], [4.928, 13.719, 3.312], [8.03, 8.652, 10.961], [2.54, 14.274, 0.975], [0.468, 2.707, 11.676], [12.962, 12.239, 8.565], [8.29, 5.306, 4.216], [2.118, 5.554, 13.833], [7.828, 9.769, 2.427], [5.53, 1.394, 2.702], [4.62, 12.135, 8.066], [6.404, 2.289, 10.471], [0.77, 9.926, 8.283], [3.361, 11.98, 5.957], [11.761, 14.291, 6.21], [0.368, 10.263, 1.143], [9.517, 6.992, 14.109], [13.68, 13.489, 2.36], [3.306, 10.942, 14.495], [3.656, 13.406, 9.788], [9.825, 12.581, 13.972], [8.012, 13.992, 6.576], [6.505, 14.473, 14.461], [14.138, 13.601, 10.193], [11.839, 3.997, 1.719], [3.222, 2.879, 6.669], [6.624, 11.083, 0.843], [1.175, 8.555, 11.855], [10.599, 14.274, 2.696], [9.522, 4.773, 11.104], [2.518, 9.038, 7.111], [10.958, 0.905, 14.163], [9.596, 11.065, 8.633], [4.399, 2.613, 13.612], [6.303, 8.854, 7.688], [0.62, 14.237, 13.972], [10.777, 1.2, 4.503], [4.442, 8.482, 2.529], [11.929, 8.285, 11.405], [0.73, 4.684, 3.077], [7.982, 0.728, 11.206], [1.73, 0.753, 12.186], [12.755, 2.126, 0.569], [3.381, 8.632, 0.454], [11.825, 7.141, 3.746], [0.723, 6.861, 10.179], [7.282, 2.875, 8.292], [0.258, 4.092, 13.515], [12.121, 7.494, 7.605], [5.057, 6.467, 5.279], [6.404, 13.796, 12.203], [2.784, 11.751, 11.161], [9.824, 9.449, 5.449], [13.632, 10.781, 13.675], [13.223, 3.656, 3.576], [2.298, 2.871, 8.82]], "Si": [[11.552, 9.423, 3.923], [3.216, 3.979, 0.548], [13.646, 8.658, 12.861], [13.343, 11.225, 2.554], [3.61, 14.135, 5.161], [8.421, 5.283, 13.041], [10.776, 7.376, 5.75], [5.98, 4.178, 14.16], [1.431, 13.402, 2.823], [11.513, 6.712, 13.036], [8.027, 12.887, 0.683]]}}, "run_times": ["melt and quench on a learned NEP in LAMMPS, and an anneal on PET-MAD-S 1.6, 6 runs (100 atoms): 1,051 to 1,224 s each on 4 vCPUs (AMD EPYC).", "r²SCAN+rVV10 relaxation in VASP, 6 runs (100 atoms): 1,318 to 1,938 s each on 16 vCPUs (AMD EPYC).", "r²SCAN response to a field in VASP, 4 runs (100 atoms): 1,537 to 2,838 s each on 16 vCPUs (AMD EPYC).", "r²SCAN+rVV10 force constants in VASP, 4 runs (100 atoms): 404 to 847 s each on 16 vCPUs (AMD EPYC, Intel Xeon).", "r²SCAN+rVV10 elastic constants in VASP, 6 runs (100 atoms): 848 to 1,356 s each on 16 vCPUs (AMD EPYC, Intel Xeon).", "HSE06 levels in VASP, 4 runs (100 atoms): 176 to 279 s each on 16 vCPUs (AMD EPYC).", "r²SCAN optical spectrum in VASP, 4 runs (100 atoms): 420 to 645 s each on 16 vCPUs (AMD EPYC, Intel Xeon)."]}